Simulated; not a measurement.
{"material": "amorphous SiO₂/largely crystalline HfO₂ with an oxide layer of 50% B and 50% Lu", "family": "dipole layers between amorphous silica and largely crystalline hafnia", "design": {"dopant": "B", "codopant": "Lu", "share": 50}, "added_cations_1e14_per_cm2": {"B": 3.63, "Lu": 3.63}, "method": "Learned potentials made this structure. NEP89 quenched the two films, and PET-MAD relaxed them, and then, with every mass set to 25 u, melted the middle of the stack at 5000 K, held it at 3200 K for 4.5 ps, cooled it to 1400 K in 9 ps and then to 100 K, and relaxed it. r²SCAN at 500 eV (PAW, Γ point, dipole correction) then relaxed it for up to 12 steps, towards 0.12 eV/Å. Atoms tagged 0 stayed where the potentials put them, and those tagged 2 moved as one body. The undoped stacks' and crystalline oxides' values were calculated beforehand in the DFT code, with the same PAW files. A threshold shift is the vacuum step of a blank, which is the same stack with a layer of HfO₂, less this stack's.", "check_against_measurements": "This method missed its check: for six elements, differences between mean shifts were 0.32 V off, where 0.25 was allowed and predicting no change gives 0.44. That supports a large change's direction, and not its size. The other quantities are unchecked. No measured shift was compared for B. No measured shift was compared for Lu.", "limits": "There is no silicon channel, gate metal or fixed charge, and the layer was put at the interface by hand. The potentials have no explicit long-range electrostatics. PET-MAD's energies favour large dipoles more than r²SCAN's do, so it probably exaggerates differences between layers. The slab's free faces can set its gap. The melt's height is fixed by an assumed volume for each oxide, which the added thickness mostly repeats.", "note": "This is one small glass. Its step scatters from glass to glass by 0.6 to 1.2 V, depending on the layer, so only the mean of many is a prediction. A state's shares are as the DFT code divides it among the atoms, and another division would give other shares.", "zero_of_the_shifts": "The blank only adds HfO₂ to HfO₂, which should shift nothing, yet its vacuum step lies 0.26 ± 0.05 V from that of the stack with no layer, for an unknown cause. So the zero of these shifts is unsure by about that much, and those from the blank were mostly more negative than the measured ones. This layer's mean shift is negative from the blank and positive from the stack with no layer, so the calculation doesn't show which way it moves a threshold.", "threshold_shift_of_all_cells_V": {"mean": -0.141, "standard_error": 0.079, "cells": 125, "mean_from_the_stack_with_no_layer": 0.133}, "r2SCAN": {"vacuum_step_hafnia_less_silica_eV": -2.004, "slab_gap_eV": 4.256, "highest_filled_state_shares": {"Si": 0.0, "O": 0.95, "Hf": 0.05, "B": 0.0, "Lu": 0.0}, "lowest_empty_state_shares": {"Si": 0.0, "O": 0.42, "Hf": 0.56, "B": 0.0, "Lu": 0.02}, "threshold_shift_V": 0.388, "largest_force_left_eV_per_angstrom": 0.052, "dopants": {"B": {"effective_coordination_number": 2.98, "oxygen_bond_angstrom": 1.373, "share_of_its_oxygens_on_Si": 0.17, "share_of_its_oxygens_on_Hf": 0.58}, "Lu": {"effective_coordination_number": 4.5, "oxygen_bond_angstrom": 2.172, "share_of_its_oxygens_on_Si": 0.38, "share_of_its_oxygens_on_Hf": 0.5}}, "Si_O_Si_bridges": 43, "oxygens_on_one_Si": 10, "O_O_bonds": 0}, "structure_from_the_learned_potentials": {"cell_angstrom": [10.5, 10.5, 29.0], "elements": "Si O Si O O O O O O Si O O O O Si Si O Si O Si O O O O Si O Si Si O O Si O O Si Si Si O O O Si O Si O O O Si Si Si Si O O O O O O O O O O O Si Si O O Si O O Si O O O O Hf O O O O O O O O O O O Hf Hf Hf O Hf O O O O O Hf Hf O O Hf O Hf O O O Hf O O O O Hf Hf O O Hf O O O O Hf Hf O O Hf Hf O O Hf O O Hf O O O Hf Hf O O O Hf O Hf O Hf O O O O B B Lu Lu O O O Lu O O O B O Lu O O B", "tags": "11101010110010101110000110000110000010011010110111100110111000100001110011112122211211121222111221212222121122212221211121121112211112211221222211111111111111111111", "positions_angstrom": [[0.998, 0.478, 14.501], [0.392, 0.624, 13.007], [8.845, 0.404, 16.418], [9.895, 1.526, 6.247], [6.485, 2.04, 11.595], [2.95, 8.216, 5.525], [10.29, 0.124, 15.659], [3.954, 6.67, 8.95], [10.347, 0.936, 10.386], [9.752, 0.96, 11.913], [7.539, 0.433, 5.479], [5.524, 9.154, 5.45], [9.465, 0.456, 17.95], [8.316, 4.594, 7.891], [7.357, 9.662, 11.546], [4.426, 3.384, 8.773], [3.92, 1.198, 11.922], [7.188, 4.777, 9.032], [1.905, 2.366, 10.557], [0.412, 2.685, 6.79], [1.203, 8.597, 7.436], [1.874, 0.763, 8.415], [1.94, 2.366, 6.374], [7.04, 6.331, 9.501], [6.258, 7.172, 10.667], [10.326, 4.081, 6.225], [7.068, 9.426, 5.92], [8.041, 10.284, 8.52], [0.317, 2.795, 8.419], [1.617, 1.883, 14.883], [3.25, 2.613, 11.392], [9.375, 7.399, 7.471], [2.1, 6.208, 7.019], [9.219, 7.242, 5.853], [4.06, 9.236, 6.18], [2.875, 1.327, 7.225], [9.02, 2.418, 12.131], [3.12, 4.274, 8.445], [8.546, 5.795, 5.528], [7.621, 3.178, 11.729], [5.374, 8.425, 10.07], [1.636, 7.568, 6.247], [7.326, 8.041, 11.581], [5.764, 4.244, 8.42], [7.719, 3.922, 10.309], [5.437, 1.205, 12.49], [8.265, 1.59, 6.356], [4.047, 8.249, 9.18], [1.428, 7.587, 10.412], [4.411, 3.146, 10.358], [7.492, 10.195, 10.014], [0.289, 7.352, 5.32], [3.415, 0.221, 6.181], [1.288, 7.437, 11.974], [2.67, 8.599, 9.977], [9.588, 9.929, 8.184], [7.1, 4.214, 12.88], [6.074, 10.212, 12.437], [8.694, 10.268, 12.222], [7.849, 1.303, 7.934], [10.303, 8.498, 8.234], [2.657, 5.803, 8.494], [1.577, 6.135, 9.65], [7.112, 9.356, 7.552], [8.732, 4.411, 6.347], [4.313, 8.902, 7.731], [8.168, 8.371, 5.319], [0.958, 1.686, 9.442], [2.008, 9.683, 14.668], [0.046, 8.186, 9.79], [4.19, 2.051, 7.87], [7.878, 3.098, 5.854], [5.84, 9.673, 19.33], [4.808, 8.159, 15.381], [1.355, 3.026, 19.906], [3.582, 3.119, 18.496], [0.831, 4.197, 23.68], [0.905, 0.456, 19.708], [4.332, 4.197, 23.68], [0.832, 9.446, 23.681], [9.584, 1.788, 21.671], [2.544, 0.349, 17.706], [1.332, 5.52, 15.36], [7.832, 9.445, 23.68], [1.048, 6.598, 17.002], [3.519, 9.7, 16.214], [5.917, 6.496, 19.466], [4.333, 9.445, 23.68], [9.589, 6.629, 19.476], [6.083, 9.763, 21.861], [6.08, 1.79, 21.671], [9.583, 9.762, 21.86], [4.806, 8.152, 19.787], [4.48, 0.66, 19.964], [6.585, 8.163, 16.651], [2.581, 8.295, 23.251], [4.329, 7.005, 23.618], [7.773, 9.741, 16.218], [9.583, 3.046, 23.253], [2.555, 5.319, 17.629], [4.333, 5.63, 22.15], [7.834, 4.196, 23.681], [7.835, 7.004, 23.621], [4.334, 1.756, 23.628], [10.162, 2.198, 19.118], [2.582, 4.514, 21.862], [8.082, 7.082, 15.791], [4.223, 0.863, 15.468], [9.583, 4.51, 21.858], [6.083, 3.045, 23.254], [9.583, 8.294, 23.252], [8.196, 1.869, 16.089], [0.832, 7.004, 23.625], [4.334, 0.383, 22.155], [2.576, 7.041, 21.667], [4.16, 5.57, 20.074], [0.833, 1.755, 23.626], [0.494, 2.76, 17.48], [2.478, 4.689, 19.514], [0.73, 9.833, 17.936], [2.584, 1.793, 21.672], [4.156, 3.273, 15.651], [5.128, 4.227, 17.324], [2.582, 3.047, 23.255], [10.48, 8.236, 18.727], [0.811, 5.735, 20.02], [2.751, 1.512, 19.386], [6.084, 4.513, 21.862], [6.083, 7.038, 21.669], [6.683, 2.416, 19.656], [7.804, 5.929, 20.046], [8.44, 3.086, 19.396], [7.371, 0.476, 19.941], [7.834, 0.38, 22.153], [0.832, 5.632, 22.151], [6.288, 2.144, 17.606], [5.22, 9.602, 17.422], [7.832, 1.754, 23.623], [0.834, 0.383, 22.154], [2.081, 8.411, 17.075], [7.835, 5.63, 22.151], [9.586, 7.038, 21.669], [6.082, 8.295, 23.251], [2.584, 9.766, 21.863], [3.134, 3.699, 12.547], [5.355, 6.18, 11.514], [3.538, 6.634, 13.982], [9.331, 7.127, 15.159], [7.171, 2.581, 16.634], [1.383, 7.223, 13.952], [1.87, 3.526, 16.062], [5.731, 6.104, 14.581], [5.982, 4.243, 19.078], [9.918, 5.783, 17.738], [4.782, 4.901, 12.938], [7.131, 8.123, 18.589], [9.469, 6.325, 14.077], [6.909, 3.867, 16.192], [4.53, 2.075, 14.998], [10.416, 7.804, 15.649], [7.675, 5.225, 14.614], [5.334, 2.15, 13.867], [5.589, 6.229, 17.411], [4.658, 6.991, 14.636]]}, "structure_after_r2SCAN": {"cell_angstrom": [10.5, 10.5, 29.0], "elements": "Si O Si O O O O O O Si O O O O Si Si O Si O Si O O O O Si O Si Si O O Si O O Si Si Si O O O Si O Si O O O Si Si Si Si O O O O O O O O O O O Si Si O O Si O O Si O O O O Hf O O O O O O O O O O O Hf Hf Hf O Hf O O O O O Hf Hf O O Hf O Hf O O O Hf O O O O Hf Hf O O Hf O O O O Hf Hf O O Hf Hf O O Hf O O Hf O O O Hf Hf O O O Hf O Hf O Hf O O O O B B Lu Lu O O O Lu O O O B O Lu O O B", "tags": "11101010110010101110000110000110000010011010110111100110111000100001110011112122211211121222111221212222121122212221211121121112211112211221222211111111111111111111", "positions_angstrom": [[1.393, 0.297, 14.387], [0.584, 0.538, 12.99], [9.339, 0.187, 16.371], [9.895, 1.526, 6.247], [6.595, 1.963, 11.452], [2.95, 8.216, 5.525], [10.774, -0.101, 15.607], [3.954, 6.67, 8.95], [10.453, 0.862, 10.381], [9.905, 0.852, 11.914], [7.539, 0.433, 5.479], [5.524, 9.154, 5.45], [9.991, 0.238, 17.895], [8.316, 4.594, 7.891], [7.479, 9.605, 11.546], [4.426, 3.384, 8.773], [4.02, 1.155, 11.849], [7.2, 4.758, 9.022], [1.953, 2.377, 10.56], [0.412, 2.685, 6.79], [1.203, 8.597, 7.436], [1.874, 0.763, 8.415], [1.94, 2.366, 6.374], [7.075, 6.313, 9.476], [6.307, 7.147, 10.646], [10.326, 4.081, 6.225], [7.068, 9.426, 5.92], [8.041, 10.284, 8.52], [0.317, 2.795, 8.419], [2.07, 1.672, 14.789], [3.306, 2.584, 11.399], [9.375, 7.399, 7.471], [2.1, 6.208, 7.019], [9.219, 7.242, 5.853], [4.06, 9.236, 6.18], [2.875, 1.327, 7.225], [9.14, 2.306, 12.094], [3.12, 4.274, 8.445], [8.546, 5.795, 5.528], [7.761, 3.067, 11.626], [5.398, 8.392, 10.078], [1.636, 7.568, 6.247], [7.403, 7.989, 11.554], [5.764, 4.244, 8.42], [7.806, 3.873, 10.246], [5.553, 1.152, 12.374], [8.265, 1.59, 6.356], [4.067, 8.244, 9.179], [1.451, 7.6, 10.402], [4.447, 3.172, 10.37], [7.55, 10.173, 10.03], [0.289, 7.352, 5.32], [3.415, 0.221, 6.181], [1.385, 7.456, 11.976], [2.69, 8.611, 9.965], [9.588, 9.929, 8.184], [7.289, 4.093, 12.796], [6.201, 10.17, 12.433], [8.841, 10.163, 12.223], [7.849, 1.303, 7.934], [10.303, 8.498, 8.234], [2.657, 5.803, 8.494], [1.586, 6.14, 9.656], [7.112, 9.356, 7.552], [8.732, 4.411, 6.347], [4.313, 8.902, 7.731], [8.168, 8.371, 5.319], [0.995, 1.696, 9.44], [2.426, 9.512, 14.498], [0.059, 8.189, 9.794], [4.19, 2.051, 7.87], [7.878, 3.098, 5.854], [6.391, 9.438, 19.254], [5.3, 8.012, 15.268], [1.93, 2.772, 19.842], [4.212, 2.888, 18.552], [1.426, 3.934, 23.628], [1.461, 0.215, 19.649], [4.927, 3.934, 23.628], [1.426, 9.183, 23.629], [10.178, 1.525, 21.619], [3.065, 0.145, 17.628], [1.798, 5.367, 15.3], [8.427, 9.182, 23.628], [1.578, 6.408, 16.952], [4.025, 9.531, 16.101], [6.505, 6.275, 19.41], [4.928, 9.182, 23.628], [10.18, 6.409, 19.435], [6.678, 9.5, 21.809], [6.675, 1.527, 21.619], [10.178, 9.499, 21.808], [5.387, 7.92, 19.778], [5.035, 0.402, 19.922], [7.045, 7.947, 16.577], [3.176, 8.032, 23.199], [4.924, 6.742, 23.566], [8.255, 9.533, 16.189], [10.178, 2.783, 23.201], [3.062, 5.061, 17.575], [4.928, 5.368, 22.098], [8.429, 3.933, 23.629], [8.43, 6.741, 23.569], [4.928, 1.493, 23.576], [10.717, 1.956, 19.081], [3.177, 4.252, 21.81], [8.503, 6.841, 15.736], [4.725, 0.706, 15.395], [10.178, 4.247, 21.806], [6.678, 2.782, 23.202], [10.178, 8.032, 23.2], [8.707, 1.653, 16.001], [1.427, 6.741, 23.573], [4.929, 0.12, 22.103], [3.171, 6.778, 21.615], [4.755, 5.311, 20.014], [1.428, 1.492, 23.574], [0.979, 2.567, 17.428], [3.053, 4.447, 19.467], [1.259, 9.623, 17.852], [3.179, 1.53, 21.62], [4.529, 3.1, 15.674], [5.618, 4.042, 17.293], [3.177, 2.784, 23.203], [11.118, 7.996, 18.678], [1.384, 5.478, 19.978], [3.316, 1.264, 19.334], [6.678, 4.25, 21.81], [6.678, 6.776, 21.617], [7.228, 2.182, 19.592], [8.396, 5.718, 20.0], [8.995, 2.827, 19.414], [7.928, 0.232, 19.874], [8.428, 0.118, 22.101], [1.427, 5.369, 22.099], [6.847, 1.888, 17.559], [5.672, 9.371, 17.367], [8.427, 1.491, 23.571], [1.429, 0.12, 22.102], [2.586, 8.233, 16.897], [8.43, 5.367, 22.099], [10.18, 6.775, 21.617], [6.677, 8.033, 23.199], [3.178, 9.504, 21.811], [3.241, 3.63, 12.6], [5.456, 6.119, 11.502], [3.916, 6.539, 13.937], [9.766, 6.87, 15.136], [7.663, 2.344, 16.545], [1.8, 7.17, 13.909], [2.272, 3.362, 15.944], [6.081, 5.886, 14.522], [6.612, 4.043, 18.967], [10.468, 5.564, 17.704], [5.023, 4.731, 12.881], [7.657, 7.901, 18.501], [9.898, 6.072, 14.051], [7.341, 3.609, 16.074], [4.878, 1.955, 14.944], [10.83, 7.574, 15.639], [8.043, 5.023, 14.505], [5.505, 2.131, 13.726], [6.069, 6.036, 17.355], [5.072, 6.838, 14.561]]}, "run_times": ["melt and quench of 2 cells with the learned potential PET-MAD, 64 runs (164 atoms): 3,859 to 5,714 s each on 4 vCPUs (AMD EPYC, Intel Xeon).", "r²SCAN relaxation, 127 runs (164 atoms): 118 to 786 s each on 16 vCPUs (AMD EPYC, Intel Xeon).", "HSE06 single point, 4 runs (164 atoms): 453 to 815 s each on 16 vCPUs (AMD EPYC, Intel Xeon)."]}